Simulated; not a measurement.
{"formula": "YCo2RhSi2", "space_group": "Imma", "property": "relaxed structure and formation energy", "method": {"name": "r²SCAN", "program": "dft", "known_error": "On alloys and other crystals with few anions or none in our tests, it missed measured formation enthalpies by 0.05 eV per atom and volumes by 1.5% on average. Its competing phases and elements may have used any of our builds. Put on one zero, their energies agreed within 0.13 meV per atom in nine of ten, but about one magnetic run in fifty ended in another state."}, "notes": ["A learned potential took the relaxation's first steps, and DFT finished it. No distortion of lower symmetry was looked for, except any that an order of spins or orbitals brings, so the crystal may be unstable against one.", "The hull is built from a list of measured and predicted phases of these elements, in the same method. Most of those were relaxed by a learned potential and then loosely by DFT, which in a few left the potential's cell as it was.", "In our tests the cohesive energies of 22 transition metals missed by 0.4 eV per atom on average, and a compound carries its elements' errors in proportion.", "The states at the Fermi level are averaged over about 0.1 eV.", "The formation energy is relative to hcp Y (ferromagnetic in r²SCAN, unlike the real metal; the moments lower that metal by about 40 meV per Y atom), ferromagnetic fcc Co (lower in r²SCAN than its usual form), fcc Rh and diamond Si.", "Our list of phases has no other structure of this formula, so none was compared.", "r²SCAN puts the magnetic metals Cr, Fe and Co too low in energy beside many of their compounds, so one that has been made can seem unstable, most of all where that element is among its competing phases. In our tests, the formation energies of CoSb, Co₂P, Zr₂Co, HfCo₂, FeGe, FeSi and Cr₃Si lay about 0.1 to 0.2 eV per atom above measured ones, but those of Pt's alloys with Cr or Fe (CrPt₃, FePt, FePt₃ and Fe₃Pt) lay about as far below."], "values": {"formation_energy_eV_per_atom": -0.795, "energy_above_hull_meV_per_atom": 19, "cohesive_energy_eV_per_atom": 5.52, "band_gap_eV": 0.0, "states_at_fermi_level_per_eV_per_atom": 0.2, "unenhanced_sommerfeld_coefficient_mJ_per_K2_per_mol_of_atoms": 0.46, "density_g_per_cm3": 7.19, "volume_Å3_per_atom": 14.09, "magnetic_order": "none", "dimensions_of_bonding": 3, "is_polar": false, "nearest_neighbours_Å": {"Co–Si": 2.26, "Rh–Si": 2.43, "Y–Rh": 2.99}, "neighbours": {"Y": "4 Rh (2 at 2.99 and 2 at 3.27 Å), 8 Co (4 at 3.02 and 4 at 3.38 Å), 6 Si (2 at 3.03, 2 at 3.06 and 2 at 3.20 Å) and 2 Y at 3.44 Å", "Co": "4 Si (2 at 2.26 and 2 at 2.28 Å), 2 Co at 2.65 Å, 2 Rh at 2.70 Å and 4 Y (2 at 3.02 and 2 at 3.38 Å) [1 more Co at 3.02 Å]", "Rh": "4 Si at 2.43 Å, 4 Co at 2.70 Å and 4 Y (2 at 2.99 and 2 at 3.27 Å)", "Si": "4 Co (2 at 2.26 and 2 at 2.28 Å), 2 Rh at 2.43 Å, 1 Si at 2.48 Å and 3 Y (1 at 3.03, 1 at 3.06 and 1 at 3.20 Å)"}, "shortest_distances_of_other_pairs_Å": {"Rh–Rh": 3.43}, "lowest_mixture_of_other_formulas": [{"formula": "YCo2Si2", "space_group": "I4/mmm", "share_of_atoms": 0.417, "formation_energy_eV_per_atom": -0.76, "structure_is_from": "the Materials Project"}, {"formula": "YRh2Si2", "space_group": "I4/mmm", "share_of_atoms": 0.417, "formation_energy_eV_per_atom": -1.194, "structure_is_from": "the Materials Project"}, {"formula": "Co", "share_of_atoms": 0.167}], "energy_above_that_mixture_meV_per_atom": 19}, "structure": {"cell": {"a": 6.854, "b": 9.418, "c": 5.237}, "sites": [["Y", "4e", 0, 0.25, 0.7184], ["Co", "8f", 0.2799, 0, 0], ["Rh", "4c", 0.25, 0.25, 0.25], ["Si", "8h", 0, 0.0687, 0.2022]], "relaxed_in": "r²SCAN", "before_relaxation": {"source": "a calculated one, made by putting other elements into a structure from the Materials Project or the Crystallography Open Database and relaxing it with the learned potential PET-OMat", "space_group": "Imma", "cell": {"a": 6.946, "b": 9.454, "c": 5.254}, "sites": [["Y", "4e", 0, 0.25, 0.7212], ["Co", "8f", 0.2791, 0, 0], ["Rh", "4c", 0.25, 0.25, 0.25], ["Si", "8h", 0, 0.0694, 0.2042]]}}, "notes_on_the_results": {"notes": ["No lower state came from starting with parallel or opposed spins.", "Its electrons could fill whole bands, but these overlap the next by at least 0.82 eV."]}, "run_times": {"relaxation_and_ground_state": ["r²SCAN single point, 6 runs (12 atoms): from 11 s (192 k-points, light settings) to 34 s (192 k-points, spin-polarised, light settings) on 4 vCPUs (AMD EPYC), summing to 2.3 min.", "r²SCAN single point, 4 runs: from 9 s (12 atoms, 192 k-points, spin-polarised, light settings) to 24 s (24 atoms, 96 k-points, spin-polarised, light settings) on 16 vCPUs (AMD EPYC), summing to 66 s.", "r²SCAN relaxation (12 atoms, 240 k-points, 6 steps): 12 s on 16 vCPUs (AMD EPYC).", "r²SCAN single point with band energies, 2 runs (12 atoms, 288 k-points): 13 s (bands at 210 k-points) and 33 s (bands at 699 k-points) on 16 vCPUs (AMD EPYC).", "r²SCAN single point with band energies, 2 runs (12 atoms, 288 k-points): 19 s (bands at 18 k-points) and 22 s (bands at 35 k-points) on 4 vCPUs (AMD EPYC).", "Together these used 45 vCPU-minutes."]}}